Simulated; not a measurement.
{"material": "amorphous Ta₀.₈Sc₀.₂O₁.₆₇N₀.₄₂ on Si", "family": "amorphous insulators on silicon, germanium and other cubic channels", "design": {"channel": "Si", "host": "Ta", "guest": "Sc", "share": 0.2, "nitrogen": 0.2}, "what": "one periodic stack of amorphous Ta₀.₈Sc₀.₂O₁.₆₇N₀.₄₂ and Si(001), with two interfaces", "formula": "Sc7Ta29N18O72Si88", "method": "A stack is periodic, with two abrupt interfaces on Si(001), and has no native oxide, interlayer, hydrogen or fixed charge. The insulator has just enough extra anions to take the electrons of the faces' cut bonds. The insulator was melted and quenched between the faces by the learned potential PET-MAD, with every mass set to 25 u, under restraints that keep the channel whole, its back bonds free of anions, the anions apart and the film unpolarised. Then r²SCAN relaxed it for up to about eight steps at one k-point, with the channel's inner planes held, and lined up the two sides by the potentials at their atoms. The insulator's edges are medians over 6 cells of the glass alone, which PET-MAD quenched and r²SCAN relaxed. They are from PBE0 with 1/ε∞ of exact exchange, in one snapshot of PET-MAD's zero-point and 300 K vibrations. The channel's edges are HSE06's at r²SCAN's lattice, with the valence edge raised as spin–orbit coupling raises r²SCAN's. The code is our DFT code, but for the channel's lattice and spin–orbit shift and the glass's ε∞, which are VASP's.", "check_against_measurements": {"summary": "This method failed its check, against internal photoemission from one group on 12 channels and photoemission from seven groups on silicon. Between channels, a change in the insulator's conduction edge over the channel's valence edge was 0.68 eV off (root mean square), where 0.5 was allowed and predicting no change gives 0.70. A change of insulator was 0.69 eV off for electrons, against 0.64, and 0.87 for holes, against 0.92. Without silica, both were about twice as far off as predicting no change. Against internal photoemission, the conduction edges of insulators other than silica lay 0.5 eV too low on silicon, on average, and 0.5 eV too high on germanium. Barriers for holes were 0.7 eV too high on average, and Al₂O₃'s and HfO₂'s on silicon 0.9 to 2.3 eV too high. Nine of the alloy channels weren't compared, SiGe among them. The channel's gap, which the barrier for electrons subtracts, is unchecked, as are the density, the permittivity and the bonds.", "properties": {}}, "caveats": ["The potential feels no long-range field, and it sets where the ions near the interface end up, and so the interface's dipole. Melting eight pairs again in r²SCAN moved their mean barriers by up to 0.7 eV, and the standard errors leave that out.", "A stack has a gap if r²SCAN gives it over 0.3 eV at its one k-point. The others are averaged in, and the mean is unsound if they are the majority.", "By our own rule, a cell is partly crystallised if its cations' strongest Bragg peak is over half a perfect crystal's. Glassy ones have 0.15 to 0.4 of it, and some lie between.", "The hybrid's gaps of these glasses can miss those of real films by about 2 eV either way. Silica's is 9.9 eV against a measured 8.9 (Afanas'ev and Stesmans, 2000)."], "against_photoemission": "This very pair wasn't compared. In the check's Ta₂O₅ on Si, the barrier for holes is 0.53 eV above one group's measured value. Nitrogen moves the valence edge, and this design may miss by another amount.", "this_stack": {"electron_barrier_ev": 0.473, "hole_barrier_ev": 2.642, "r2scan_gap_at_one_k_point_ev": 0.533}, "mean_of_all_stacks": {"electron_barrier_ev": 0.423, "hole_barrier_ev": 2.696, "percent_with_a_gap": 90.0}, "partly_crystallised": false, "strongest_bragg_peak_of_the_cations": 0.283, "mean_atom_of_the_channel_faces": {"bonds_to_insulator_anions": 2.0, "bonds_to_insulator_cations": 0.0, "bonds_along_the_face": 0.0, "share_with_under_four_bonds": 0.0}, "largest_force_left_ev_angstrom": 0.151, "quench_ps": 13.8, "structure_from_learned_potential": {"lattice_angstrom": [[10.88, 0.0, 0.0], [0.0, 10.88, 0.0], [0.0, 0.0, 31.408]], "sites_fractional": [["Si", 0.9372, 0.965, 0.4382], ["Si", 0.2387, 0.2417, 0.4448], ["Si", 0.9799, 0.4745, 0.4352], ["Si", 0.2796, 0.7639, 0.4368], ["Si", 0.4772, 0.9759, 0.4313], ["Si", 0.769, 0.2749, 0.4368], ["Si", 0.5585, 0.5496, 0.4328], ["Si", 0.7522, 0.7527, 0.4197], ["Si", 0.1241, 0.3633, 0.3941], ["Si", 0.3648, 0.1271, 0.3943], ["Si", 0.1163, 0.8736, 0.3985], ["Si", 0.3836, 0.6237, 0.3924], ["Si", 0.6331, 0.3827, 0.3912], ["Si", 0.8661, 0.1231, 0.3921], ["Si", 0.6181, 0.8806, 0.3842], ["Si", 0.8843, 0.6166, 0.3868], ["Si", 0.9986, 0.2452, 0.3483], ["Si", 0.243, 0.9984, 0.3501], ["Si", 0.0072, 0.7517, 0.3477], ["Si", 0.2498, 0.4957, 0.3501], ["Si", 0.4982, 0.2513, 0.3501], ["Si", 0.7486, 0.0051, 0.3449], ["Si", 0.4959, 0.7475, 0.3448], ["Si", 0.7523, 0.4993, 0.3447], ["Si", 0.125, 0.125, 0.3031], ["Si", 0.375, 0.375, 0.3031], ["Si", 0.125, 0.625, 0.3031], ["Si", 0.375, 0.875, 0.3031], ["Si", 0.625, 0.125, 0.3031], ["Si", 0.875, 0.375, 0.3031], ["Si", 0.625, 0.625, 0.3031], ["Si", 0.875, 0.875, 0.3031], ["Si", 0.0, 0.0, 0.2598], ["Si", 0.25, 0.25, 0.2598], ["Si", 0.0, 0.5, 0.2598], ["Si", 0.25, 0.75, 0.2598], ["Si", 0.5, 0.0, 0.2598], ["Si", 0.75, 0.25, 0.2598], ["Si", 0.5, 0.5, 0.2598], ["Si", 0.75, 0.75, 0.2598], ["Si", 0.125, 0.375, 0.2165], ["Si", 0.375, 0.125, 0.2165], ["Si", 0.125, 0.875, 0.2165], ["Si", 0.375, 0.625, 0.2165], ["Si", 0.625, 0.375, 0.2165], ["Si", 0.875, 0.125, 0.2165], ["Si", 0.625, 0.875, 0.2165], ["Si", 0.875, 0.625, 0.2165], ["Si", 0.0, 0.25, 0.1732], ["Si", 0.25, 0.0, 0.1732], ["Si", 0.0, 0.75, 0.1732], ["Si", 0.25, 0.5, 0.1732], ["Si", 0.5, 0.25, 0.1732], ["Si", 0.75, 0.0, 0.1732], ["Si", 0.5, 0.75, 0.1732], ["Si", 0.75, 0.5, 0.1732], ["Si", 0.125, 0.125, 0.1299], ["Si", 0.375, 0.375, 0.1299], ["Si", 0.125, 0.625, 0.1299], ["Si", 0.375, 0.875, 0.1299], ["Si", 0.625, 0.125, 0.1299], ["Si", 0.875, 0.375, 0.1299], ["Si", 0.625, 0.625, 0.1299], ["Si", 0.875, 0.875, 0.1299], ["Si", 0.0119, 0.9874, 0.0877], ["Si", 0.2556, 0.2459, 0.0878], ["Si", 0.9982, 0.5011, 0.0859], ["Si", 0.2515, 0.7544, 0.0863], ["Si", 0.4995, 0.0031, 0.0835], ["Si", 0.7496, 0.2506, 0.0861], ["Si", 0.5045, 0.4966, 0.0879], ["Si", 0.7558, 0.7501, 0.0845], ["Si", 0.1364, 0.3776, 0.0478], ["Si", 0.3751, 0.1346, 0.0381], ["Si", 0.1345, 0.8734, 0.0373], ["Si", 0.3836, 0.6286, 0.0479], ["Si", 0.6275, 0.38, 0.0411], ["Si", 0.8878, 0.1197, 0.051], ["Si", 0.6323, 0.8799, 0.0414], ["Si", 0.8862, 0.6286, 0.0382], ["Si", 0.0184, 0.2378, 0.01], ["Si", 0.2232, 0.0387, 0.9941], ["Si", 0.0554, 0.7068, 0.9938], ["Si", 0.2617, 0.5039, 0.0057], ["Si", 0.4727, 0.2942, 0.9967], ["Si", 0.7782, 0.0005, 0.0038], ["Si", 0.5168, 0.7358, 0.0022], ["Si", 0.7261, 0.532, 0.9985], ["Ta", 0.0715, 0.0218, 0.8174], ["Sc", 0.1553, 0.6361, 0.9117], ["O", 0.8028, 0.4656, 0.7494], ["O", 0.8747, 0.3759, 0.452], ["O", 0.5237, 0.9981, 0.9325], ["N", 0.7761, 0.0911, 0.641], ["N", 0.5772, 0.1255, 0.8603], ["O", 0.5327, 0.3366, 0.6468], ["O", 0.3308, 0.5372, 0.903], ["O", 0.9519, 0.4017, 0.8215], ["Ta", 0.5881, 0.2732, 0.834], ["Ta", 0.3864, 0.3778, 0.9156], ["O", 0.5149, 0.0612, 0.6455], ["Ta", 0.3346, 0.359, 0.7752], ["N", 0.9397, 0.0377, 0.4849], ["O", 0.3169, 0.0536, 0.7011], ["Ta", 0.1354, 0.1263, 0.9039], ["O", 0.0217, 0.758, 0.9453], ["O", 0.7121, 0.1128, 0.9771], ["O", 0.9712, 0.3578, 0.6141], ["O", 0.8753, 0.8616, 0.6426], ["Sc", 0.9261, 0.5915, 0.8441], ["O", 0.1232, 0.858, 0.8062], ["N", 0.0407, 0.9823, 0.8873], ["O", 0.9586, 0.2777, 0.7342], ["O", 0.2387, 0.908, 0.5937], ["O", 0.9025, 0.037, 0.8147], ["Ta", 0.0702, 0.0524, 0.5206], ["O", 0.7802, 0.3117, 0.6791], ["O", 0.3385, 0.5223, 0.5412], ["N", 0.9734, 0.9721, 0.5728], ["Ta", 0.1622, 0.5872, 0.68], ["O", 0.9892, 0.6143, 0.7806], ["O", 0.8996, 0.7557, 0.874], ["O", 0.4286, 0.7882, 0.5585], ["N", 0.1373, 0.6901, 0.5579], ["O", 0.3343, 0.3074, 0.713], ["Sc", 0.0669, 0.87, 0.6193], ["O", 0.0102, 0.2509, 0.9029], ["N", 0.164, 0.1534, 0.8442], ["O", 0.6564, 0.8748, 0.5977], ["Ta", 0.81, 0.9138, 0.6966], ["O", 0.5408, 0.0289, 0.4747], ["O", 0.2572, 0.7788, 0.902], ["O", 0.7326, 0.0764, 0.5499], ["O", 0.1864, 0.927, 0.5072], ["Ta", 0.5971, 0.1292, 0.5194], ["O", 0.8528, 0.05, 0.7285], ["O", 0.163, 0.1622, 0.4795], ["Ta", 0.1382, 0.3129, 0.5967], ["O", 0.7688, 0.4758, 0.953], ["O", 0.5347, 0.7029, 0.8509], ["N", 0.1588, 0.3843, 0.7762], ["Ta", 0.2577, 0.8136, 0.5448], ["N", 0.1616, 0.5965, 0.9784], ["O", 0.6199, 0.6344, 0.987], ["O", 0.0804, 0.9658, 0.6764], ["O", 0.8425, 0.8465, 0.4461], ["Ta", 0.9133, 0.8833, 0.9117], ["Ta", 0.3734, 0.8954, 0.9178], ["Sc", 0.7838, 0.2177, 0.7405], ["O", 0.7463, 0.2735, 0.8986], ["O", 0.1303, 0.4179, 0.5508], ["Sc", 0.4156, 0.5659, 0.842], ["O", 0.0971, 0.2287, 0.6667], ["O", 0.5415, 0.5007, 0.4817], ["N", 0.4277, 0.8331, 0.6555], ["Ta", 0.4904, 0.9047, 0.5988], ["O", 0.9286, 0.3128, 0.9779], ["N", 0.0139, 0.4912, 0.6974], ["Ta", 0.7304, 0.0352, 0.8329], ["O", 0.5965, 0.6525, 0.7458], ["O", 0.2493, 0.2809, 0.9109], ["O", 0.1083, 0.1414, 0.9815], ["O", 0.5253, 0.4015, 0.8714], ["N", 0.329, 0.3407, 0.4727], ["N", 0.3697, 0.4092, 0.9785], ["Ta", 0.4858, 0.8311, 0.8158], ["Ta", 0.4654, 0.9456, 0.6956], ["O", 0.1051, 0.7095, 0.648], ["Ta", 0.7583, 0.6309, 0.7591], ["Sc", 0.4051, 0.6657, 0.7352], ["Ta", 0.1715, 0.5642, 0.5196], ["O", 0.3122, 0.3885, 0.8373], ["O", 0.8617, 0.9182, 0.9714], ["Ta", 0.8768, 0.3642, 0.9234], ["O", 0.3061, 0.2715, 0.6156], ["N", 0.3415, 0.7045, 0.8039], ["Ta", 0.6349, 0.1875, 0.6588], ["O", 0.4417, 0.8588, 0.7502], ["O", 0.3825, 0.8694, 0.4485], ["O", 0.1067, 0.1742, 0.5663], ["O", 0.4074, 0.9274, 0.8576], ["O", 0.4898, 0.0391, 0.5597], ["N", 0.7668, 0.9961, 0.8937], ["N", 0.2618, 0.0176, 0.9409], ["Ta", 0.9508, 0.3428, 0.6729], ["O", 0.7615, 0.623, 0.817], ["O", 0.6558, 0.6608, 0.4449], ["O", 0.9708, 0.4947, 0.8997], ["Ta", 0.4315, 0.4045, 0.5119], ["Ta", 0.8103, 0.9809, 0.595], ["O", 0.203, 0.4533, 0.639], ["Ta", 0.1698, 0.6946, 0.7931], ["Ta", 0.367, 0.3778, 0.6598], ["O", 0.8368, 0.7734, 0.731], ["Ta", 0.1526, 0.0934, 0.7022], ["O", 0.4226, 0.501, 0.7729], ["O", 0.2585, 0.6966, 0.484], ["O", 0.7303, 0.2142, 0.8034], ["O", 0.362, 0.5464, 0.6824], ["O", 0.5134, 0.257, 0.9459], ["O", 0.6165, 0.1684, 0.7158], ["Sc", 0.1251, 0.3588, 0.8458], ["O", 0.1307, 0.5922, 0.8458], ["O", 0.4681, 0.2483, 0.7925], ["N", 0.2039, 0.6655, 0.7339], ["O", 0.5222, 0.2774, 0.5401], ["Ta", 0.9954, 0.4388, 0.7629], ["O", 0.0483, 0.539, 0.4762], ["O", 0.4378, 0.7916, 0.9625], ["N", 0.6459, 0.9103, 0.8076], ["Ta", 0.6449, 0.1115, 0.9212], ["O", 0.1147, 0.0788, 0.7604], ["O", 0.6953, 0.2239, 0.4785], ["O", 0.6428, 0.9134, 0.6994]]}, "structure_after_r2scan": {"lattice_angstrom": [[10.88, 0.0, 0.0], [0.0, 10.88, 0.0], [0.0, 0.0, 31.408]], "sites_fractional": [["Si", 0.9405, 0.9639, 0.4358], ["Si", 0.2408, 0.2435, 0.4422], ["Si", 0.98, 0.4737, 0.4334], ["Si", 0.2784, 0.762, 0.4348], ["Si", 0.4732, 0.9749, 0.4269], ["Si", 0.7694, 0.274, 0.4347], ["Si", 0.559, 0.5496, 0.4309], ["Si", 0.7529, 0.7541, 0.4185], ["Si", 0.1235, 0.364, 0.393], ["Si", 0.3631, 0.1274, 0.3921], ["Si", 0.1161, 0.8708, 0.3976], ["Si", 0.3831, 0.6216, 0.3918], ["Si", 0.6323, 0.3819, 0.3903], ["Si", 0.8671, 0.1222, 0.3912], ["Si", 0.6192, 0.8806, 0.3828], ["Si", 0.8841, 0.6169, 0.3865], ["Si", 0.998, 0.2452, 0.3474], ["Si", 0.2416, 0.9965, 0.349], ["Si", 0.0062, 0.7506, 0.3469], ["Si", 0.2499, 0.4954, 0.3491], ["Si", 0.4982, 0.2513, 0.3489], ["Si", 0.7491, 0.0056, 0.3441], ["Si", 0.4956, 0.7467, 0.3443], ["Si", 0.7525, 0.4992, 0.3443], ["Si", 0.125, 0.125, 0.3031], ["Si", 0.375, 0.375, 0.3031], ["Si", 0.125, 0.625, 0.3031], ["Si", 0.375, 0.875, 0.3031], ["Si", 0.625, 0.125, 0.3031], ["Si", 0.875, 0.375, 0.3031], ["Si", 0.625, 0.625, 0.3031], ["Si", 0.875, 0.875, 0.3031], ["Si", 0.0, 0.0, 0.2598], ["Si", 0.25, 0.25, 0.2598], ["Si", 0.0, 0.5, 0.2598], ["Si", 0.25, 0.75, 0.2598], ["Si", 0.5, 0.0, 0.2598], ["Si", 0.75, 0.25, 0.2598], ["Si", 0.5, 0.5, 0.2598], ["Si", 0.75, 0.75, 0.2598], ["Si", 0.125, 0.375, 0.2165], ["Si", 0.375, 0.125, 0.2165], ["Si", 0.125, 0.875, 0.2165], ["Si", 0.375, 0.625, 0.2165], ["Si", 0.625, 0.375, 0.2165], ["Si", 0.875, 0.125, 0.2165], ["Si", 0.625, 0.875, 0.2165], ["Si", 0.875, 0.625, 0.2165], ["Si", 0.0, 0.25, 0.1732], ["Si", 0.25, 0.0, 0.1732], ["Si", 0.0, 0.75, 0.1732], ["Si", 0.25, 0.5, 0.1732], ["Si", 0.5, 0.25, 0.1732], ["Si", 0.75, 0.0, 0.1732], ["Si", 0.5, 0.75, 0.1732], ["Si", 0.75, 0.5, 0.1732], ["Si", 0.125, 0.125, 0.1299], ["Si", 0.375, 0.375, 0.1299], ["Si", 0.125, 0.625, 0.1299], ["Si", 0.375, 0.875, 0.1299], ["Si", 0.625, 0.125, 0.1299], ["Si", 0.875, 0.375, 0.1299], ["Si", 0.625, 0.625, 0.1299], ["Si", 0.875, 0.875, 0.1299], ["Si", 0.0084, 0.9904, 0.0882], ["Si", 0.2502, 0.2485, 0.0867], ["Si", 0.9961, 0.5016, 0.0857], ["Si", 0.2509, 0.7545, 0.0866], ["Si", 0.4954, 0.0043, 0.0836], ["Si", 0.7477, 0.2525, 0.0863], ["Si", 0.5035, 0.497, 0.088], ["Si", 0.7516, 0.7522, 0.0849], ["Si", 0.1264, 0.3751, 0.0451], ["Si", 0.3684, 0.1332, 0.0371], ["Si", 0.1296, 0.8746, 0.0389], ["Si", 0.3783, 0.6248, 0.0479], ["Si", 0.6252, 0.3797, 0.0404], ["Si", 0.8823, 0.1196, 0.0508], ["Si", 0.6225, 0.8769, 0.0414], ["Si", 0.8803, 0.6311, 0.039], ["Si", 0.008, 0.2333, 0.0069], ["Si", 0.2144, 0.0321, 0.9939], ["Si", 0.0464, 0.7143, 0.996], ["Si", 0.2541, 0.5043, 0.0052], ["Si", 0.467, 0.2945, 0.9977], ["Si", 0.7668, 0.0004, 0.0057], ["Si", 0.5101, 0.729, 0.0017], ["Si", 0.7234, 0.5344, 0.999], ["Ta", 0.0483, 0.0253, 0.8194], ["Sc", 0.1318, 0.6348, 0.9152], ["O", 0.787, 0.4644, 0.7501], ["O", 0.8749, 0.3749, 0.4498], ["O", 0.5091, 0.9731, 0.9343], ["N", 0.7547, 0.1323, 0.6209], ["N", 0.5781, 0.1595, 0.8669], ["O", 0.5212, 0.35, 0.6453], ["O", 0.2754, 0.5098, 0.9066], ["O", 0.9468, 0.4099, 0.8241], ["Ta", 0.6137, 0.312, 0.8433], ["Ta", 0.3776, 0.3737, 0.9157], ["O", 0.5065, 0.0692, 0.6411], ["Ta", 0.3371, 0.376, 0.779], ["N", 0.948, 0.0406, 0.4819], ["O", 0.312, 0.0648, 0.7029], ["Ta", 0.1334, 0.1284, 0.9041], ["O", 0.015, 0.7673, 0.9466], ["O", 0.6964, 0.1115, 0.9788], ["O", 0.9645, 0.3576, 0.6172], ["O", 0.8646, 0.8822, 0.641], ["Sc", 0.9132, 0.5996, 0.8428], ["O", 0.073, 0.8569, 0.8064], ["N", 0.0234, 0.9903, 0.8872], ["O", 0.9384, 0.2764, 0.738], ["O", 0.2254, 0.9119, 0.5911], ["O", 0.8829, 0.0536, 0.8141], ["Ta", 0.0746, 0.0569, 0.5185], ["O", 0.7658, 0.3063, 0.6814], ["O", 0.3381, 0.519, 0.5392], ["N", 0.9671, 0.9753, 0.5701], ["Ta", 0.1434, 0.5915, 0.6787], ["O", 0.9747, 0.6123, 0.7805], ["O", 0.8888, 0.7613, 0.8748], ["O", 0.4224, 0.7917, 0.5599], ["N", 0.1359, 0.6895, 0.5557], ["O", 0.3404, 0.3247, 0.7166], ["Sc", 0.058, 0.8727, 0.617], ["O", 0.0297, 0.2755, 0.9021], ["N", 0.1526, 0.1532, 0.844], ["O", 0.6515, 0.8757, 0.5969], ["Ta", 0.8071, 0.8973, 0.6974], ["O", 0.5301, 0.0352, 0.4704], ["O", 0.2683, 0.7462, 0.8928], ["O", 0.7293, 0.0396, 0.5364], ["O", 0.1846, 0.9272, 0.5046], ["Ta", 0.5947, 0.1245, 0.5152], ["O", 0.847, 0.0449, 0.7225], ["O", 0.1692, 0.1669, 0.4792], ["Ta", 0.129, 0.3152, 0.5979], ["O", 0.7783, 0.4848, 0.9535], ["O", 0.5003, 0.7086, 0.8484], ["N", 0.1512, 0.3777, 0.7774], ["Ta", 0.2538, 0.8143, 0.5435], ["N", 0.1518, 0.603, 0.9799], ["O", 0.6165, 0.6333, 0.9844], ["O", 0.0839, 0.9547, 0.6763], ["O", 0.843, 0.8486, 0.4449], ["Ta", 0.8998, 0.8884, 0.913], ["Ta", 0.3582, 0.8777, 0.9174], ["Sc", 0.7631, 0.2044, 0.7402], ["O", 0.7639, 0.3365, 0.882], ["O", 0.1274, 0.419, 0.5518], ["Sc", 0.3432, 0.6039, 0.8477], ["O", 0.0813, 0.2211, 0.6711], ["O", 0.5448, 0.5002, 0.4801], ["N", 0.4211, 0.8487, 0.6567], ["Ta", 0.4877, 0.9118, 0.5985], ["O", 0.9138, 0.2941, 0.9723], ["N", 0.0064, 0.4842, 0.6994], ["Ta", 0.7136, 0.0517, 0.8358], ["O", 0.576, 0.6463, 0.7461], ["O", 0.2794, 0.2357, 0.9121], ["O", 0.1024, 0.137, 0.979], ["O", 0.5166, 0.4188, 0.8799], ["N", 0.3328, 0.3462, 0.4682], ["N", 0.3642, 0.4079, 0.9782], ["Ta", 0.4676, 0.8462, 0.8162], ["Ta", 0.4667, 0.9643, 0.6951], ["O", 0.0733, 0.7038, 0.6449], ["Ta", 0.7374, 0.6233, 0.7609], ["Sc", 0.388, 0.6885, 0.7329], ["Ta", 0.1725, 0.5618, 0.5183], ["O", 0.3061, 0.3888, 0.8406], ["O", 0.8491, 0.9208, 0.9719], ["Ta", 0.8849, 0.3837, 0.9209], ["O", 0.2914, 0.2711, 0.6217], ["N", 0.3135, 0.7488, 0.8], ["Ta", 0.6247, 0.2018, 0.6529], ["O", 0.4447, 0.8744, 0.7488], ["O", 0.3814, 0.8681, 0.4452], ["O", 0.1, 0.1787, 0.5663], ["O", 0.3922, 0.9396, 0.8596], ["O", 0.4868, 0.0378, 0.5567], ["N", 0.7511, 0.0029, 0.8958], ["N", 0.2432, 0.9912, 0.941], ["Ta", 0.939, 0.3362, 0.6757], ["O", 0.7448, 0.617, 0.8195], ["O", 0.6545, 0.6623, 0.4426], ["O", 0.9784, 0.5182, 0.9006], ["Ta", 0.4339, 0.403, 0.5094], ["Ta", 0.8015, 0.9896, 0.5896], ["O", 0.1942, 0.4591, 0.6386], ["Ta", 0.1471, 0.7088, 0.7892], ["Ta", 0.3569, 0.3889, 0.6617], ["O", 0.8251, 0.7557, 0.7315], ["Ta", 0.1442, 0.085, 0.7043], ["O", 0.3728, 0.536, 0.7762], ["O", 0.2588, 0.6965, 0.4826], ["O", 0.7188, 0.2173, 0.8028], ["O", 0.3436, 0.5603, 0.6819], ["O", 0.5127, 0.2512, 0.9481], ["O", 0.6065, 0.1489, 0.7099], ["Sc", 0.1218, 0.3589, 0.8454], ["O", 0.1406, 0.5974, 0.8399], ["O", 0.4988, 0.3179, 0.7965], ["N", 0.1844, 0.6817, 0.7301], ["O", 0.5221, 0.2746, 0.5375], ["Ta", 0.9882, 0.4319, 0.765], ["O", 0.0485, 0.5352, 0.4752], ["O", 0.4225, 0.7739, 0.9619], ["N", 0.6283, 0.9303, 0.8086], ["Ta", 0.6155, 0.096, 0.9258], ["O", 0.1018, 0.0686, 0.7616], ["O", 0.6955, 0.2232, 0.4764], ["O", 0.6431, 0.9081, 0.6935]]}, "definitions": "The barrier for holes is the channel's valence edge less the insulator's, and that for electrons is the insulator's conduction edge less the channel's. By our own rule, the glass's valence edge passes over one filled level for every 20 anions, which in oxides usually puts it 0.2 to 0.7 eV under the highest, and with nitrogen can put it further. Its conduction edge passes over up to as many empty levels that are spread over fewer than ten atoms.", "run_times": ["r²SCAN and HSE06 on the channel's crystal in our DFT code (8 atoms): 26 s on 16 vCPUs (Intel Xeon).", "melt, quench and vibrations of the glass with PET-MAD, 6 runs (96 atoms): 1,120 to 2,317 s each on 4 vCPUs (AMD EPYC, Intel Xeon).", "r²SCAN relaxation of the glass in our DFT code, 6 runs (96 atoms): 196 to 384 s each on 16 vCPUs (AMD EPYC, Intel Xeon).", "levels of the glass in our DFT code, once with HSE06 and twice with dielectric-dependent PBE0, 6 runs (96 atoms): 262 to 320 s each on 16 vCPUs (AMD EPYC, Intel Xeon).", "melt and quench of the insulator on the channel with PET-MAD, 10 runs (214 atoms): 662 to 1,153 s each on 16 vCPUs (AMD EPYC, Intel Xeon).", "r²SCAN relaxation of the stack in our DFT code, 10 runs (214 atoms): 136 to 565 s each on 16 vCPUs (AMD EPYC, Intel Xeon)."]}